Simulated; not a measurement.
{"formula": "AlMo4Te4Se4", "space_group": "F-43m", "property": "band gap", "method": {"name": "HSE06, without phonons or spin–orbit coupling", "program": "dft", "known_error": "We have no test on such magnets, and in our tests on 44 magnetic insulators of 3d metals HSE06 missed the measured gap by 0.7 eV on average."}, "notes": ["The least direct gap is taken within one spin.", "Spin–orbit coupling, which is left out, may narrow this gap.", "In our tests on 257 tellurides, it took 0.2 eV off the gap in the median, and up to 0.6.", "HSE06's band edges were sought on its k-mesh, at points where the ground state's bands lie at or near their edges, and where its own levels pointed to a narrower gap. So a place that symmetry doesn't fix is usually taken from those bands, and is only rough.", "An atomic sphere holds only a third to three quarters of a 4d or 5d ion's spin.", "Coordinates of k are in the reciprocal axes of the conventional cell.", "The remaining notes are on the crystal's structure and ground state.", "r²SCAN can choose the wrong magnetic order, or give one to a crystal that really has none."], "caution": "Some of these results are doubtful; see the notes after them.", "structure": {"cell": {"a": 10.758}, "sites": [["Al", "4a", 0, 0, 0], ["Mo", "16e", 0.4051, 0.4051, 0.4051], ["Te", "16e", 0.137, 0.137, 0.137], ["Se", "16e", 0.6301, 0.6301, 0.6301]], "relaxed_in": "r²SCAN", "starting_structure": "a calculated one, made by putting other elements into a structure from the Materials Project or the Crystallography Open Database and relaxing it with the learned potential PET-OMat"}, "values": {"band_gap_eV": 0.87, "gap_type": "between opposite spins", "valence_top_at": "Γ", "conduction_bottom_at": "X", "least_direct_gap_eV": 1.02, "least_direct_gap_at": "near k = (0.33, 0.07, 0)", "band_gap_with_spin_orbit_eV": null, "sizes_of_the_largest_moments_within_atomic_spheres_μB": {"Mo": 0.25}}, "ground_state": {"method": "r²SCAN", "program": "dft", "energy_above_hull_meV_per_atom": 6, "band_gap_eV": 0.35, "band_gap_with_spin_orbit_eV": 0.28, "magnetic_order": "ferromagnetic", "kind_of_order_is_decided_in_this_method": false}, "notes_on_the_results": {"notes": ["The valence top is in the majority spin, and the conduction bottom in the other.", "HSE06 can hold up moments and open a false gap in a compound of a 4d or 5d metal that is really a metal, as many ruthenates and molybdates are.", "HSE06 with spin–orbit coupling isn't set up here for magnets. The change that the coupling makes in r²SCAN would leave a gap of 0.79 eV, but what it does to this partly filled shell there needn't hold in HSE06.", "The remaining notes are on the crystal's structure and ground state.", "The magnetic order is undecided, since the lowest states are too close to rank with confidence.", "A distortion to a lower symmetry strains the crystal by up to 0.9% and shifts atoms by up to 0.05 Å, which is averaged out in the structure that is given."]}, "run_times": {"this_property": ["HSE06 single point with band energies, 2 runs (13 atoms, 3×3×3 k-mesh, bands at 6 k-points, spin-polarised): 62 to 97 s each on 16 vCPUs (AMD EPYC).", "PBEsol+U single point, 2 runs (13 atoms, 2×2×2 k-mesh, spin-polarised): 9 s each on 4 vCPUs (AMD EPYC).", "PBEsol+U search for the lowest filling of the orbitals (13 atoms, 2×2×2 k-mesh, spin-polarised, light settings): 6.5 min on 4 vCPUs (AMD EPYC).", "Together these used 70 vCPU-minutes."]}}